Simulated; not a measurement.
{"formula": "MgRh2CuB", "space_group": "P4/mmm", "property": "Bader charges", "method": {"name": "r²SCAN, with Bader's analysis of the density", "program": "our DFT code", "known_error": "In our tests on over 100 crystals, our DFT code's and VASP's mean charges of an element differed by 0.01 e in the median, and by about 0.3 e at most, in perchlorates, where our DFT code's match a calculation with all the electrons."}, "notes": ["A Bader charge is not an oxidation state: in a salt it's usually smaller, and in an alloy it also counts how the atoms share the space.", "Our own script averages the atoms' charges, and gives any maximum of the density on a bond between two like atoms of a non-metal or metalloid to those atoms.", "Electrons between the atoms, as in an electride, count as an atom's unless the density has a maximum there."], "structure": {"cell": {"a": 4.084, "c": 3.897}, "sites": [["Mg", "1a", 0, 0, 0], ["Rh", "2e", 0, 0.5, 0.5], ["Cu", "1c", 0.5, 0.5, 0], ["B", "1d", 0.5, 0.5, 0.5]], "relaxed_in": "r²SCAN", "starting_structure": "a calculated one from the Alexandria database"}, "values": {"mean_charges_e": {"Mg": 1.61, "Rh": -0.74, "Cu": 0.0, "B": -0.13}, "mean_basin_volumes_Å3": {"Mg": 5.7, "Rh": 19.7, "Cu": 13.2, "B": 6.7}}, "ground_state": {"method": "r²SCAN", "program": "our DFT code", "energy_above_hull_meV_per_atom": 93, "magnetic_order": "none"}, "run_times": {"this_property": ["Our DFT code, r²SCAN single point with Bader charges (5 atoms, 1,296 k-points): 17 s on 4 vCPUs (AMD EPYC)."]}}